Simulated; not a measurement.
{"material": "amorphous Zr₄₅Ta₃₇Ti₁₈ oxide", "family": "amorphous high-κ oxides", "design": {"base": "Zr", "second": "Ta", "second_percent": 37, "third": "Ti", "third_percent": 18, "fourth": null, "fourth_percent": 0, "nitrogen": 0}, "nominal_atomic_percent": {"O": 68.6, "Ta": 11.62, "Ti": 5.65, "Zr": 14.13}, "method": "One cell of this glass, which learned potentials quenched from the melt and DFT then relaxed. One cell's values scatter about the glass's. Springs kept the hot anions from pairing. So fast a quench leaves more disorder than a real glass has, and the composition may really crystallise or unmix. VASP then calculated the cells in r²SCAN+rVV10 at one k-point, without spin. A cell counts as relaxed if no force is over 0.15 eV/Å. A learned potential proposes how the ions follow a strain or a field, and directions in which it slides are pinned. That can leave one cell's modulus a fifth too high. The moduli are Voigt's averages, an upper bound. Neighbours are counted within 1.32 times the cation's usual distance to its three nearest anions, and their means are over the cations. The mean bond length averages each kind of bond's median. The formation energy is from the elements' crystals and molecules, whose runs had their own cutoff and k-meshes, with no correction. The electrons' responses are plain r²SCAN's. The spectrum is of independent electrons on a finer mesh, with the empty bands raised by HSE06's shift. Tauc's line is fitted where α is 30,000 to 200,000 per cm, and no gap is given where it ends well below the cells' lowest transitions. The index is at 633 nm, from ε∞ in a finite field, with that spectrum's dispersion.", "check_against_measurements": {"summary": "Against measurements on dense films and bulk glasses of oxides and oxynitrides, this method's mean error, and its root-mean-square error in a change, were: density 1% low and 5% (45 cases); Young's modulus 18% low and 21% (29 cases); index 1% high and 3% (34 cases); dielectric constant κ 3% low and 37% (76 cases); Tauc gap 13% low and 23% (31 cases, and 1 with no value). Over amorphous materials of all sorts, they were 1% high and 2% for 50 bond lengths, and 1% high and 13% for 53 coordination numbers. No formation energy or thermal conductivity was compared.", "properties": {"density": {"bar": "met", "least_change_taken_as_resolved": "12%"}, "Young's modulus": {"bar": "missed, with an error in a change of 21% (23% among films), against a bar of 11% and 64% for predicting no change", "least_change_taken_as_resolved": "26%"}, "refractive index": {"bar": "missed, with an error in a change of 4.1% among films, against a bar of 3.5% and 19% for predicting no change", "least_change_taken_as_resolved": "7%"}, "dielectric constant κ": {"bar": "missed, with an error in a change of 37% (45% among films), against a bar of 15% and 90% for predicting no change", "least_change_taken_as_resolved": "57%"}, "Tauc gap": {"bar": "missed, with an error in a change of 23%, against a bar of 9% and 39% for predicting no change", "least_change_taken_as_resolved": "26%"}, "mean bond length": {"bar": "missed, with an error in a change of 2.7% among films, against a bar of 2% and 22% for predicting no change", "least_change_taken_as_resolved": "4%"}, "mean coordination number": {"bar": "missed, with an error in a change of 13% (15% among films), against a bar of 10% and 69% for predicting no change", "least_change_taken_as_resolved": "17%"}}}, "known_limit": "In the comparison with measurements, five of nine films with much La or Zr had a calculated κ of 1.6 to 1.8 times the measured one, though two of LaLuO₃ had a third too little. So a rise in κ that comes from adding either may not be real.", "atoms_in_the_cell": {"O": 70, "Ta": 12, "Ti": 6, "Zr": 14}, "density_g_per_cm3": 6.155, "youngs_modulus_gpa": 103.798, "mean_coordination": 5.969, "mean_bond_length_angstrom": 2.036, "formation_energy_ev_per_atom": -3.329, "static_dielectric_constant": 22.411, "refractive_index": 2.182, "tauc_gap_ev": 4.587, "bulk_modulus_gpa": 80.226, "shear_modulus_gpa": 40.408, "electronic_dielectric_constant": 4.568, "hse06_gap_between_levels_at_gamma_ev": 4.657, "failures": [], "structure_from_the_learned_potential": {"cubic_cell_side_angstrom": 10.976, "positions_angstrom": {"O": [[4.893, 10.498, 8.008], [5.119, 3.482, 7.971], [6.105, 10.099, 10.243], [7.243, 0.593, 3.946], [2.63, 0.929, 7.503], [2.721, 3.079, 9.234], [3.755, 0.396, 3.643], [8.95, 4.57, 7.586], [10.397, 1.91, 2.118], [5.637, 3.478, 3.793], [8.558, 8.022, 5.142], [1.517, 8.589, 1.431], [1.771, 5.912, 3.091], [2.768, 5.753, 8.158], [3.217, 8.505, 3.272], [1.313, 4.263, 5.657], [8.828, 5.84, 10.034], [0.709, 1.714, 10.665], [0.202, 1.89, 6.594], [8.282, 1.164, 0.226], [7.727, 5.693, 4.642], [8.887, 0.409, 8.068], [4.109, 4.543, 5.868], [0.502, 4.722, 9.406], [5.034, 1.205, 5.863], [5.337, 5.874, 9.264], [3.866, 5.291, 0.691], [9.271, 3.626, 0.22], [4.443, 10.183, 1.384], [7.985, 2.338, 6.345], [7.991, 7.575, 8.018], [10.078, 2.376, 8.958], [2.381, 8.607, 8.837], [6.962, 7.595, 10.89], [0.7, 9.354, 6.607], [10.467, 6.565, 5.805], [6.85, 10.014, 6.443], [9.359, 9.859, 3.234], [9.764, 7.952, 0.609], [2.154, 7.066, 5.418], [6.557, 4.733, 0.837], [9.296, 10.398, 5.654], [3.296, 9.461, 6.161], [3.422, 0.49, 10.005], [0.712, 3.907, 1.275], [7.249, 10.155, 1.866], [0.629, 10.93, 8.798], [5.669, 1.609, 1.757], [6.596, 5.021, 6.757], [6.508, 1.443, 8.29], [4.515, 6.466, 3.767], [10.546, 7.597, 8.931], [1.798, 6.385, 0.008], [9.79, 1.722, 4.531], [5.379, 9.176, 4.671], [2.187, 0.327, 1.438], [8.641, 9.667, 9.774], [7.226, 7.87, 2.903], [10.583, 4.277, 3.843], [8.108, 2.806, 2.337], [8.944, 5.563, 2.133], [2.961, 2.648, 1.057], [10.261, 10.594, 0.942], [10.399, 7.578, 3.307], [5.193, 2.182, 10.451], [1.576, 2.092, 3.541], [4.764, 7.613, 1.07], [0.917, 9.902, 3.68], [4.885, 6.954, 6.435], [7.58, 3.488, 9.461]], "Ta": [[8.845, 7.72, 9.788], [6.041, 9.21, 0.846], [0.417, 2.745, 4.764], [4.457, 5.352, 7.502], [9.625, 4.237, 9.406], [2.004, 10.022, 7.691], [5.591, 6.098, 0.095], [10.696, 8.953, 1.846], [3.839, 7.825, 5.017], [7.081, 3.299, 7.665], [9.738, 3.874, 2.043], [4.043, 1.032, 0.693]], "Ti": [[9.407, 1.11, 6.314], [8.551, 6.839, 3.397], [5.001, 10.431, 6.193], [1.155, 1.911, 1.489], [0.92, 5.772, 4.764], [2.597, 10.224, 2.905]], "Zr": [[8.722, 0.699, 2.313], [7.099, 10.456, 8.413], [6.982, 2.767, 0.457], [7.41, 9.542, 4.346], [2.824, 6.968, 1.841], [5.463, 1.546, 3.846], [1.151, 1.988, 8.596], [5.672, 5.138, 4.714], [9.832, 0.462, 10.004], [1.388, 6.879, 9.138], [2.214, 4.251, 10.894], [8.511, 6.323, 6.515], [4.428, 1.565, 8.565], [10.536, 8.944, 4.99]]}}, "structure_relaxed_by_dft": {"cubic_cell_side_angstrom": 10.942, "positions_angstrom": {"O": [[4.863, 10.441, 7.978], [5.119, 3.473, 7.931], [6.096, 10.098, 10.258], [7.23, 0.624, 3.977], [2.615, 0.946, 7.453], [2.742, 3.066, 9.186], [3.753, 0.354, 3.696], [8.904, 4.547, 7.55], [10.39, 1.919, 2.11], [5.612, 3.478, 3.739], [8.501, 7.985, 5.113], [1.532, 8.572, 1.42], [1.747, 5.894, 3.086], [2.765, 5.716, 8.173], [3.194, 8.477, 3.267], [1.299, 4.247, 5.651], [8.762, 5.816, 9.993], [0.716, 1.734, 10.622], [0.183, 1.878, 6.568], [8.264, 1.16, 0.251], [7.701, 5.673, 4.602], [8.857, 0.393, 8.038], [4.085, 4.52, 5.839], [0.502, 4.676, 9.375], [5.028, 1.229, 5.877], [5.362, 5.855, 9.212], [3.863, 5.281, 0.675], [9.228, 3.599, 0.216], [4.41, 10.142, 1.397], [7.968, 2.321, 6.288], [7.937, 7.592, 8.0], [10.029, 2.359, 8.915], [2.397, 8.586, 8.845], [6.947, 7.589, 10.86], [0.708, 9.334, 6.609], [10.415, 6.563, 5.81], [6.824, 9.996, 6.407], [9.33, 9.805, 3.234], [9.736, 7.929, 0.617], [2.109, 7.067, 5.407], [6.553, 4.716, 0.842], [9.253, 10.331, 5.643], [3.28, 9.432, 6.138], [3.396, 0.467, 9.939], [0.714, 3.914, 1.273], [7.199, 10.168, 1.934], [0.64, 10.911, 8.783], [5.63, 1.602, 1.756], [6.571, 5.016, 6.718], [6.499, 1.42, 8.247], [4.481, 6.448, 3.743], [10.502, 7.566, 8.895], [1.771, 6.361, 0.022], [9.78, 1.662, 4.486], [5.361, 9.127, 4.654], [2.196, 0.344, 1.438], [8.625, 9.646, 9.762], [7.185, 7.852, 2.843], [10.529, 4.251, 3.842], [8.091, 2.802, 2.351], [8.937, 5.569, 2.086], [2.967, 2.642, 1.022], [10.256, 10.57, 0.959], [10.376, 7.532, 3.312], [5.192, 2.156, 10.396], [1.607, 2.093, 3.526], [4.751, 7.592, 1.062], [0.903, 9.849, 3.666], [4.862, 6.939, 6.415], [7.555, 3.458, 9.426]], "Ta": [[8.816, 7.699, 9.778], [6.032, 9.179, 0.89], [0.425, 2.727, 4.745], [4.448, 5.332, 7.477], [9.581, 4.217, 9.371], [2.019, 10.004, 7.695], [5.591, 6.078, 0.084], [10.681, 8.93, 1.861], [3.812, 7.815, 5.006], [7.074, 3.277, 7.625], [9.721, 3.865, 2.028], [4.034, 1.01, 0.657]], "Ti": [[9.365, 1.079, 6.285], [8.514, 6.815, 3.35], [4.984, 10.404, 6.163], [1.172, 1.916, 1.472], [0.903, 5.759, 4.755], [2.589, 10.194, 2.907]], "Zr": [[8.723, 0.716, 2.348], [7.075, 10.391, 8.393], [6.958, 2.75, 0.459], [7.382, 9.523, 4.32], [2.827, 6.934, 1.837], [5.445, 1.553, 3.846], [1.142, 2.011, 8.549], [5.645, 5.125, 4.682], [9.802, 0.468, 9.98], [1.39, 6.873, 9.117], [2.212, 4.243, 10.834], [8.451, 6.323, 6.496], [4.417, 1.57, 8.506], [10.502, 8.878, 5.007]]}}, "run_times": ["melt and quench on the learned potential PET-MAD-S 1.6 (with VASP's single points, to correct its pressure), 6 runs (102 atoms): 5,023 to 6,308 s each on 4 vCPUs (Intel Xeon).", "r²SCAN+rVV10 relaxation in VASP, 6 runs (102 atoms): 564 to 2,060 s each on 16 vCPUs (AMD EPYC).", "r²SCAN response to a field in VASP, 4 runs (102 atoms): 2,220 to 3,592 s each on 16 vCPUs (AMD EPYC).", "r²SCAN+rVV10 force constants in VASP, 4 runs (102 atoms): 795 to 1,128 s each on 16 vCPUs (AMD EPYC).", "r²SCAN+rVV10 elastic constants in VASP, 6 runs (102 atoms): 993 to 1,865 s each on 16 vCPUs (AMD EPYC).", "HSE06 levels in VASP, 4 runs (102 atoms): 185 to 351 s each on 16 vCPUs (AMD EPYC, Intel Xeon).", "r²SCAN optical spectrum in VASP, 4 runs (102 atoms): 803 to 1,073 s each on 16 vCPUs (AMD EPYC, Intel Xeon)."]}